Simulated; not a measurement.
{"formula": "Cs3RbK2Bi2", "space_group": "P3m1", "property": "relaxed structure and formation energy", "method": {"name": "r²SCAN+rVV10", "program": "dft"}, "notes": ["A learned potential took the relaxation's first steps, and DFT finished it. No distortion of lower symmetry was looked for, except any that an order of spins or orbitals brings, so the crystal may be unstable against one.", "The hull is built from a list of measured and predicted phases of these elements, in the same method. Most of those were relaxed by a learned potential and then loosely by DFT, which in a few left the potential's cell as it was.", "Without spin–orbit coupling, which lowers free atoms of Tl, Pb, Bi and Po, the cohesive energy is too high.", "A label such as Cs1 counts that element's sites, in the structure's order.", "The formation energy is relative to bcc Cs, bcc Rb, bcc K and rhombohedral Bi.", "Our list of phases has no other structure of this formula, so none was compared.", "Without spin–orbit coupling, the gap in r²SCAN+rVV10 of a compound of Pb, Bi or Po can be far wider than the real one, as it is in PbTe and Bi₂Te₃.", "With spin–orbit coupling a gap in r²SCAN+rVV10 is usually too narrow, so it needn't be nearer the real one than the gap without."], "caution": "Some of these results are doubtful; see the notes after them.", "values": {"formation_energy_eV_per_atom": -0.522, "energy_above_hull_meV_per_atom": 20, "cohesive_energy_eV_per_atom": 1.79, "band_gap_eV": 0.29, "gap_is_direct": false, "least_direct_gap_eV": 0.42, "density_g_per_cm3": 4.01, "volume_Å3_per_atom": 50.77, "magnetic_order": "none", "formation_energy_with_spin_orbit_eV_per_atom": -0.518, "band_gap_with_spin_orbit_eV": 0.0, "states_at_fermi_level_with_spin_orbit_per_eV_per_atom": null, "dimensions_of_bonding": 3, "is_polar": true, "nearest_neighbours_Å": {"K–Bi": 3.62, "Rb–Bi": 3.92, "Cs–Bi": 3.94, "Cs–Cs": 3.94, "Cs–Rb": 3.95}, "neighbours": {"Cs1": "4 Bi (1 at 3.94 and 3 at 4.10 Å), 1 Cs at 3.94 Å, 3 K at 4.08 Å and 3 Rb at 4.14 Å", "Cs2": "4 Cs (1 at 3.94 and 3 at 4.15 Å), 4 Bi (1 at 4.03 and 3 at 4.15 Å) and 3 K at 4.17 Å", "Cs3": "1 Rb at 3.95 Å, 4 Bi (1 at 4.04 and 3 at 4.14 Å), 3 Cs at 4.15 Å and 3 K at 4.16 Å", "Rb": "4 Bi (1 at 3.92 and 3 at 4.11 Å), 4 Cs (1 at 3.95 and 3 at 4.14 Å) and 3 K at 4.09 Å", "K1": "3 Bi at 3.62 Å and 6 Cs (3 at 4.08 and 3 at 4.17 Å)", "K2": "3 Bi at 3.62 Å, 3 Rb at 4.09 Å and 3 Cs at 4.16 Å", "Bi1": "3 K at 3.62 Å, 5 Cs (1 at 3.94, 1 at 4.03 and 3 at 4.14 Å) and 3 Rb at 4.11 Å", "Bi2": "3 K at 3.62 Å, 1 Rb at 3.92 Å and 7 Cs (1 at 4.04, 3 at 4.10 and 3 at 4.15 Å)"}, "lowest_mixture_of_other_formulas": [{"formula": "CsK2Bi", "space_group": "Fm-3m", "share_of_atoms": 0.5, "formation_energy_eV_per_atom": -0.552, "structure_is_from": "the Materials Project"}, {"formula": "Cs3Bi", "space_group": "Fm-3m", "share_of_atoms": 0.25, "formation_energy_eV_per_atom": -0.538, "structure_is_from": "the Materials Project"}, {"formula": "CsRb2Bi", "space_group": "Fm-3m", "share_of_atoms": 0.25, "formation_energy_eV_per_atom": -0.526, "structure_is_from": "the Materials Project"}], "energy_above_that_mixture_meV_per_atom": 20}, "structure": {"cell": {"a": 6.277, "c": 11.902}, "sites": [["Cs", "1a", 0, 0, 0], ["Cs", "1a", 0, 0, 0.3307], ["Cs", "1b", "1/3", "2/3", 0.5007], ["Rb", "1b", "1/3", "2/3", 0.8326], ["K", "1c", "2/3", "1/3", 0.1581], ["K", "1c", "2/3", "1/3", 0.6725], ["Bi", "1a", 0, 0, 0.6694], ["Bi", "1b", "1/3", "2/3", 0.1616]], "relaxed_in": "r²SCAN+rVV10", "before_relaxation": {"source": "a calculated one from the Open Quantum Materials Database", "space_group": "P3m1", "cell": {"a": 6.37, "c": 12.174}, "sites": [["Cs", "1a", 0, 0, 0], ["Cs", "1a", 0, 0, 0.3328], ["Cs", "1b", "1/3", "2/3", 0.5035], ["Rb", "1b", "1/3", "2/3", 0.8335], ["K", "1c", "2/3", "1/3", 0.1644], ["K", "1c", "2/3", "1/3", 0.6749], ["Bi", "1a", 0, 0, 0.6713], ["Bi", "1b", "1/3", "2/3", 0.1649]]}}, "notes_on_the_results": {"notes": ["The values with spin–orbit coupling rest on a further run, with no atom moved. All the others leave it out. Its states at the Fermi level have no value with spin–orbit coupling, since the mesh of k-points doesn't resolve so few.", "With a gap as narrow as this crystal's, r²SCAN+rVV10 can put the wrong valley lowest, as it does in Ge.", "No moments survive from a start with parallel spins.", "The band gap is indirect, from M to Γ. The least direct gap lies at Γ.", "With spin–orbit coupling any gap is at most 0.04 eV."], "on_the_method": {"known_error": "On compounds with a large volume per atom in our tests, it missed measured formation enthalpies by 0.06 eV per atom and volumes by 1.7% on average. Its competing phases and elements may have used any of our builds. Put on one zero, their energies agreed within 0.13 meV per atom in nine of ten, but about one magnetic run in fifty ended in another state."}}, "run_times": {"relaxation_and_ground_state": ["The learned potential PET-MAD, first guess at the structure, which DFT may not use (8 atoms): 14 s on 4 vCPUs (AMD EPYC).", "r²SCAN+rVV10 single point, 4 runs (8 atoms, 36 k-points): from 11 s (light settings) to 22 s (spin-polarised, light settings) on 4 vCPUs (Intel Xeon), summing to 59 s.", "r²SCAN+rVV10 relaxation, 2 runs (8 atoms): 8 s (144 k-points, 2 steps) and 19 s (75 k-points, 6 steps) on 16 vCPUs (Intel Xeon).", "r²SCAN+rVV10 single point with band energies (8 atoms, 75 k-points, bands at 68 k-points): 11 s on 16 vCPUs (Intel Xeon).", "r²SCAN+rVV10 single point with band energies (8 atoms, 75 k-points, bands at 21 k-points): 27 s on 4 vCPUs (Intel Xeon).", "r²SCAN+rVV10+SOC single point with band energies (8 atoms, 36 k-points, bands at 9 k-points): 8 s on 16 vCPUs (Intel Xeon).", "r²SCAN+rVV10+SOC single point with density of states (8 atoms, 75 k-points, 600-point k-mesh for the density of states): 2.6 min on 16 vCPUs (Intel Xeon).", "Together these used 60 vCPU-minutes."]}}